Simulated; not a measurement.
{"formula": "Lu3ScO6", "space_group": "R-3", "property": "point defect", "of": {"defect": "F on O's site", "site": ["O", "18f", 0.0258, 0.2112, 0.4024]}, "method": {"name": "r²SCAN supercell at one k-point, searched from several starting structures in PBEsol, corrected for its size, and set against HSE06's band edges", "program": "VASP 6.6.1, with our DFT code for the band edges and the permittivity, and pydefect 0.10.1 for the correction"}, "notes": ["Charges from +1 to −1 were calculated, in a supercell of 80 atoms whose images lie 10.8 Å apart. There, at one mean-value k-point, away from Γ, VASP relaxed twelve defect structures with PBEsol, and then, with r²SCAN, the best at each charge that the defect held. A relaxation stops, often at its first step in the second functional, once it is predicted to gain under 4 meV more in the first or 8 meV in the second, and that gain is counted. One that runs out of steps may have up to 50 meV left. The size correction (after Kumagai and Oba) uses a static permittivity of 11.4 to 13.1 by axis. Of two sites it is on the one that is lowest at a charge of +1, by 0.04 eV in PBEsol. Its other charges were started only there, and on another site its levels may differ.", "The remaining notes are on the crystal's structure and ground state.", "The gap in r²SCAN is typically 20 to 30% too narrow, by our tests."], "caution": "Some of these results are doubtful; see the notes after them.", "values": {"host_band_gap_eV": 5.95, "stable_charges": [1, 0, -1], "transition_levels": [{"charges": "+1/0", "above_valence_band_eV": 5.11, "below_conduction_band_eV": 0.85, "kind": "electron localised at the defect"}, {"charges": "0/-1", "above_valence_band_eV": null, "below_conduction_band_eV": null}], "formation_energy_with_fermi_level_at_valence_band_top_eV": {"+1": -4.17, "0": 0.93, "-1": 6.78}, "formation_energy_with_fermi_level_in_mid_gap_eV": -1.2, "growth_for_these_energies": {"favours_the_defect": "most", "chemical_potentials_from_elements_at_0_K_eV": {"F": -6.01, "O": -6.43}, "in_equilibrium_with": ["elemental Sc", "solid LuOF from the Materials Project"]}, "unpaired_electrons": {"+1": 0, "0": 1, "-1": 0}, "capture_of_a_carrier": {"charge_before": 0, "captures": "hole", "zero_phonon_line_eV": 5.11, "relaxation_energy_eV": 1.15, "mean_phonon_energy_meV": 54, "huang_rhys_factor": 21.2, "classical_barrier_to_nonradiative_capture_eV": 3.4, "emission_peak_if_radiative_eV": 3.96, "emission_width_at_300_K_eV": 0.67}}, "structure": {"cell": {"a": 9.266, "c": 10.786}, "sites": [["Lu", "18f", 0.0411, 0.2666, 0.2062], ["Sc", "3a", 0, 0, 0], ["Sc", "3b", 0, 0, 0.5], ["O", "18f", 0.0258, 0.2112, 0.4024], ["O", "18f", 0.0279, 0.1865, 0.8771]], "relaxed_in": "r²SCAN", "starting_structure": "a guess, made by putting other elements into another crystal's structure, and relaxing or resizing it with learned potentials"}, "ground_state": {"method": "r²SCAN", "program": "our DFT code", "energy_above_hull_meV_per_atom": 0, "magnetic_order": "none"}, "notes_on_the_results": {"notes": ["Aligned by the mean electrostatic potential, HSE06's valence-band top lies 0.88 eV below r²SCAN's, and its conduction-band bottom 0.29 eV above r²SCAN's, whose gap is 4.78 eV with the supercell's settings. Unless it is said below, a deep level stays put while those edges move, so its depth changes by that edge's shift.", "At the level (+1/0) the electron is localised on a single Sc (one with 1 F and 5 O neighbours). Its energy is taken from the orbital that it fills, in the distorted cell with that orbital empty, since r²SCAN would spread it out, and moves with the conduction-band bottom from r²SCAN to HSE06. The level (0/−1) isn't settled, since if the localised electron comes out too deep, it comes out too near the conduction band. The crossing (+1/−1) doesn't depend on that, and lies 5.48 eV above the valence-band top.", "At a charge of +1, it has 3 Lu at 2.26 to 2.44 Å and 1 Sc at 2.29 Å, where O had 1 Sc at 2.13 Å and 3 Lu at 2.16 to 2.29 Å. At a charge of −1, it has 3 Lu at 2.23 to 2.42 Å and 1 Sc at 2.50 Å, where O had 1 Sc at 2.13 Å and 3 Lu at 2.16 to 2.29 Å. At a charge of 0 the defect has the localised electron. 68% of its orbital is on one Sc. The Sc's 5 bonds to O, of 2.01 to 2.12 Å, lengthen by between 0.02 and 0.14 Å, and its bond to F, of 2.29 Å, lengthens by 0.09 Å.", "At a charge of 0 the defect can capture a hole from the valence-band top, which frees 5.11 eV. The atoms then move, by 2.7 amu^½ Å in mass-weighted distance, and give 1.15 eV to phonons, so the emission peaks at 3.96 eV. Of that relaxation, 0.31 eV is the correction for the cell's size, mostly for the ions' polarisation beyond it. The motion and its forces are only those within the cell. By the forces that set off that motion, the phonons' mean energy is 54 meV, and so the Huang–Rhys factor is 21. That makes the band 0.59 eV wide at half its height in the cold, and 0.67 eV at 300 K. The two states' parabolas cross 3.4 eV up, which is the classical barrier to capture without light. Any error in HSE06's gap passes into these energies. Stiff modes rule the phonons' mean energy, so the Huang–Rhys factor is a lower bound. In our tests in GaN, this method's emission peaks were 0.15 to 0.9 eV too low.", "By this method an electron also traps itself in the perfect crystal, by 0.33 eV, so no more than the rest of its depth binds it to the defect.", "These numbers aren't settled, and are only for information. Counted from the valence-band top, the runs put the level (0/−1) at 5.85 eV.", "F₂ and O₂ are taken as no richer than at 1000 K and 1 bar, and all else is at 0 K. With the Fermi level less than 4.17 eV above the valence-band top its energy is below zero, so it would form until it had pushed the Fermi level back.", "Only the nearest neighbours are listed, so longer bonds may be left out. HSE06 often makes so wide a gap too narrow, by a few tenths of an eV or, in the widest, by over 2 eV, so levels may lie further from one edge or both than is given, and one just inside the true gap may be missed. The edges' error also passes into the formation energies of charged states, and of those with a shallow or localised carrier."], "on_the_method": {"known_error": "Twenty donors' levels were 0.15 eV from measured ones on average, but the seven deeper than 0.1 eV were 0.4 off and the worst 1.4; formation energies were 0.5 eV off for Schottky and Frenkel pairs, nearly all in halides, and a like calculation of neutral oxygen vacancies was 0.8 eV off."}}, "run_times": {"this_property": ["Our DFT code, r²SCAN single point (20 atoms, 54 k-points): 12 s on 4 vCPUs (AMD EPYC).", "Our DFT code, HSE06 single point (20 atoms, 3×3×3 k-mesh): 44 s on 16 vCPUs (AMD EPYC).", "Our DFT code, r²SCAN single point with band energies (20 atoms, 81 k-points, bands at 4 k-points): 15 s on 4 vCPUs (AMD EPYC).", "Our DFT code, r²SCAN DFPT Γ-point phonons, permittivity and Born charges with their ground state (20 atoms, 54 k-points, further k-points of its own for the field's response): 61 s on 16 vCPUs (AMD EPYC).", "pydefect, finite-size charge corrections, 16 runs: 2 to 3 s each on 4 vCPUs, summing to 36 s.", "Its runs, timed or not, include those on the perfect crystal, and any on an element, but not those behind its hull of competing phases."]}}